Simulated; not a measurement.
{"material": "amorphous Ge₆₈Ti₃₂ oxide", "nominal_atomic_percent": {"Ge": 22.67, "O": 66.67, "Ti": 10.67}, "how_its_cells_were_made": "The learned potential PET-MAD-S 1.6 cooled 6 melts of about 102 atoms (starting temperature 3300 to 4000 K) at 73 to 89 K/ps, with its pressure corrected to DFT's, to 45% of their starting temperature, and then to 300 K in a few ps. VASP, in r²SCAN+rVV10 without spin, then relaxed each glass's atoms and volume at 0 K. Springs kept the hot anions from pairing. So fast a quench leaves more disorder than a real glass has, and the composition may really crystallise or unmix.", "cell": "Number 4 of 6. One cell's values scatter about the glass's.", "atoms_in_the_cell": {"Ge": 23, "O": 66, "Ti": 10}, "structure": {"method": "A learned potential's quench, last relaxed in r²SCAN+rVV10 by our DFT code.", "cubic_cell_side_angstrom": 11.412, "positions_angstrom": {"Ge": [[2.75, 7.83, 5.56], [8.02, 1.98, 10.65], [7.1, 4.93, 9.64], [6.2, 0.53, 4.85], [0.54, 0.8, 5.79], [8.39, 8.11, 5.21], [3.34, 5.19, 4.42], [5.66, 8.85, 9.65], [3.88, 2.6, 1.23], [8.44, 5.15, 6.98], [0.1, 11.11, 2.98], [6.58, 1.96, 2.14], [4.89, 6.15, 11.23], [0.99, 0.54, 11.35], [3.07, 9.8, 11.25], [2.26, 8.8, 2.64], [0.82, 4.93, 2.61], [5.58, 9.08, 6.44], [10.79, 3.07, 0.17], [8.13, 10.38, 10.91], [10.56, 7.84, 2.48], [11.21, 9.13, 6.33], [8.87, 1.87, 6.53]], "O": [[7.78, 2.31, 0.92], [1.36, 4.94, 9.4], [10.28, 4.49, 10.71], [1.01, 8.1, 5.6], [5.2, 1.44, 1.2], [6.51, 3.35, 3.12], [8.03, 9.59, 4.24], [5.66, 6.49, 1.3], [2.3, 5.7, 3.07], [6.74, 7.92, 5.85], [4.52, 9.98, 10.32], [2.29, 1.01, 5.71], [2.85, 6.11, 5.83], [3.9, 8.58, 6.65], [9.9, 5.62, 7.8], [8.24, 3.46, 6.66], [0.66, 1.17, 3.9], [3.4, 8.95, 1.31], [9.53, 7.45, 3.92], [9.79, 0.6, 3.3], [6.1, 9.43, 8.08], [0.79, 2.23, 10.84], [1.66, 9.05, 10.53], [7.67, 3.26, 9.55], [11.26, 10.61, 5.4], [9.5, 7.72, 1.09], [8.1, 6.14, 10.43], [2.65, 0.09, 0.08], [0.87, 7.85, 2.1], [8.42, 6.08, 5.48], [3.27, 3.02, 11.05], [4.99, 5.63, 4.08], [7.7, 5.65, 2.71], [11.41, 0.15, 1.27], [3.16, 5.96, 11.28], [4.8, 1.43, 4.39], [0.51, 0.76, 7.56], [9.23, 3.7, 4.1], [1.7, 10.36, 3.15], [10.95, 3.13, 8.44], [3.26, 8.2, 3.93], [10.38, 9.65, 2.83], [9.58, 9.57, 10.34], [4.47, 4.17, 1.73], [5.6, 4.72, 10.47], [5.1, 7.24, 9.84], [7.04, 5.51, 7.98], [8.14, 10.54, 1.2], [7.54, 0.93, 5.88], [10.73, 7.44, 9.97], [9.78, 1.81, 10.66], [9.56, 8.55, 6.45], [7.2, 8.91, 10.56], [5.49, 10.48, 5.42], [10.37, 2.84, 1.81], [7.03, 0.55, 3.21], [9.26, 1.04, 8.02], [0.52, 3.71, 3.8], [10.41, 1.88, 5.61], [2.73, 2.02, 2.4], [0.97, 4.37, 0.94], [0.16, 11.22, 9.97], [7.44, 0.38, 10.16], [10.73, 5.88, 2.64], [0.29, 9.3, 7.99], [3.13, 3.54, 4.85]], "Ti": [[9.06, 5.47, 3.72], [10.51, 2.53, 3.6], [0.04, 9.21, 9.73], [9.12, 7.6, 10.76], [10.86, 1.34, 8.84], [10.99, 4.79, 9.04], [2.22, 4.49, 10.93], [8.61, 10.68, 2.95], [5.85, 5.08, 2.59], [3.02, 1.86, 4.26]]}}, "density": {"method": "The volume that VASP's r²SCAN+rVV10 gave after the learned potential's quench.", "known_error": "It was 4% from the measured density (root mean square) in 45 oxide glasses and dense films.", "g_per_cm3": 3.58}, "thermal_conductivity": {"method": "Calculated by the harmonic theory of Allen and Feldman, in r²SCAN+rVV10 without spin, by our plane-wave PAW DFT code. That relaxed the cell's atoms again at its volume, to 0.003 eV/Å, and found its force constants by perturbation theory, at 500 eV and Γ. They were interpolated to 4×4×4 wavevectors, with the long-ranged forces of the Born charges. A mode's diffusivity sums its couplings to the others by the heat flux, and we gave that sum's delta function a Gaussian's standard deviation of 1.1 meV, which is four spacings of the lower half of the modes. The modes have Bose–Einstein statistics, and the structure is frozen at every temperature. Anharmonicity, the long free paths of sound waves, any electrons' heat and a film's interfaces are left out.", "known_error": "It usually reads low, and it failed its check on films. For about 55 bulk oxide glasses at room temperature, it gave a median 0.8 of the measured value, and 0.65 to 1.1 for eight in ten. About a quarter of those were measured as diffusivities, which we multiplied by our own heat capacities. For 19 oxide and nitride films the median was 0.8 too, but that range was 0.5 to 1.6, and it predicted the changes between one laboratory's films no better than assuming none. In–Zn and In–Ga–Zn oxides read 0.45 to 0.75, and no oxide of Hf or Zr could be checked. Other temperatures are nearly unchecked, and the cold values can be much lower still, as Si₃N₄'s was at 100 K.", "at_300_k_w_per_m_k": 0.701, "along_x_y_and_z_at_300_k_w_per_m_k": [0.711, 0.678, 0.715], "by_temperature_w_per_m_k": {"100 K": 0.402, "150 K": 0.524, "200 K": 0.604, "250 K": 0.66, "300 K": 0.701, "400 K": 0.757, "500 K": 0.791, "600 K": 0.812}}, "dielectric_response": {"method": "Perturbation theory in r²SCAN+rVV10 by our DFT code, on a shifted 2×2×2 mesh, with the ions' part from the harmonic modes at Γ. One soft mode can dominate that part in a cell.", "known_error": "These weren't themselves checked against measurements. In 356 oxide cells both constants were a median 2% above those of a method in VASP, whose static constant erred by about 25% against measured oxides. That one was 1.6 to 1.8 times too high for five of nine films with much La or Zr, and only 0.4 to 0.6 of the four highest measured constants, those of Nb₂O₅, SrTa₂O₆, LaLuO₃ and a bismuth borate.", "electronic_dielectric_constant": 3.11, "static_dielectric_constant": 8.13, "mean_born_charges_e": {"Ge": 3.6, "O": -1.9, "Ti": 4.26}}, "run_times": ["r²SCAN+rVV10 relaxation, perturbation theory with a field and Allen–Feldman sums in our DFT code (99 atoms): 645 s on 16 vCPUs (AMD EPYC)."]}